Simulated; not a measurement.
{"formula": "Ba2LaAl2P4", "space_group": "C2/m", "property": "orbital make-up of the electronic states", "method": {"name": "r²SCAN+rVV10, with Löwdin's projections of the states", "program": "our DFT code", "known_error": "In our tests on 61 crystals, our DFT code and VASP agreed within 0.05 eV on a centre and 1 point on a share nine times in ten, but another choice of orbitals often changes a share by 10 to 60% of itself, and typically moves a centre by 0.1 eV, or by 0.3 for an early metal's d and 0.7 for a metal's p."}, "notes": ["Our DFT code projects the states on free atoms' orbitals, made orthogonal by Löwdin's method, and our own script averages over energy, so counts and shares are approximate.", "A shell's centre is the mean energy of the middle 80% of its filled states, over all its element's atoms, and its marks are the means around their 10% and 90% points. Its count includes its share of the bonds, so a formally empty shell has one too.", "Energies are from the Fermi level, and states are counted down to −12 eV, or −17 for Ba 5p, La 5d, Al 3p and P 3p. A shell may have gaps between its marks, so its centre is a mean and needn't be a level. Weight in a distant band can pull a mark far out, and the centre too.", "Densities of states are of both spins, and are converged to about 5%, except beside narrow peaks and in dips. Those at the Fermi level are averaged over about 0.1 eV, so beside a steep edge they take in its tail.", "The rest of the states lies in shells that aren't named, such as most elements' outer s, or in no orbital, as between the atoms. Most metals' empty p shells aren't projected on, so their neighbours' counts and shares take in part of that weight.", "The empty d shell of Ba is projected on for the shares, and not for the counts.", "The d shells of Ba and La are wide enough to take in part of the neighbours' states, so their weight in the filled states and at the Fermi level can be too high.", "The f shell of La is empty in the free atom, so its count is mixed in from other states, and its weight in the filled states and at the Fermi level depends much on the projection.", "These states are calculated without spin–orbit coupling, which would split Ba 5p."], "structure": {"cell": {"a": 15.54, "b": 4.15, "c": 7.604, "beta": 110.48}, "sites": [["Ba", "4i", 0.1283, 0, 0.5495], ["La", "2a", 0, 0, 0], ["Al", "4i", 0.3237, 0, 0.0168], ["P", "4i", 0.2109, 0, 0.1724], ["P", "4i", 0.4701, 0, 0.2496]], "relaxed_in": "r²SCAN+rVV10", "starting_structure": "a calculated one from the Alexandria database"}, "values": {"filled_shells": {"Ba 5p": {"electrons_per_atom": 6.0, "centre_eV": -14.66, "lower_mark_eV": -15.0, "upper_mark_eV": -13.8}, "La 5d": {"electrons_per_atom": 2.1, "centre_eV": null, "lower_mark_eV": null, "upper_mark_eV": -1.2}, "La 4f": {"electrons_per_atom": 0.2, "centre_eV": -2.6, "lower_mark_eV": -5.9, "upper_mark_eV": -1.1}, "Al 3p": {"electrons_per_atom": 1.9, "centre_eV": null, "lower_mark_eV": null, "upper_mark_eV": -2.6}, "P 3p": {"electrons_per_atom": 4.2, "centre_eV": -3.63, "lower_mark_eV": -6.1, "upper_mark_eV": -2.2}}, "states_at_the_fermi_level_per_eV_per_atom": 0.39, "mean_states_per_eV_per_atom_in_ranges_from_the_fermi_level": {"−1.5 to 0 eV": 0.075, "−0.3 to 0 eV": 0.21, "0 to 0.3 eV": 0.56, "0 to 1.5 eV": 0.75}, "shares_at_the_fermi_level_percent": {"Ba 5d": 41, "La 5d": 24, "Al 3p": 9, "P 3p": 8, "La 4f": 2, "the rest": 16}, "states_at_the_fermi_level_per_eV_per_atom_of_its_element": {"Ba 5d": 0.72, "La 5d": 0.86, "La 4f": 0.072, "Al 3p": 0.15, "P 3p": 0.074}}, "ground_state": {"method": "r²SCAN+rVV10", "program": "our DFT code", "energy_above_hull_meV_per_atom": 73, "magnetic_order": "none"}, "notes_on_the_results": {"notes": ["Part of La 5d lies far down, among the s bands, which pull its lower mark down to −10.4 eV, and can pull its centre too, which comes out at −4.13 eV, so neither is given as a value.", "Part of Al 3p lies far down, among the s bands, which pull its lower mark down to −12.3 eV, and can pull its centre too, which comes out at −6.54 eV, so neither is given as a value.", "Within 1.5 eV of the Fermi level the density of states, per eV and atom and averaged over about 0.1 eV, is highest (1.00) at the upper end of that range. Unaveraged, it is under 0.002, as in a gap or a very light band, from about −1.43 to −1.13 eV."]}, "run_times": {"this_property": ["Our DFT code, r²SCAN+rVV10 single point with density of states, 2 runs (9 atoms, 405 k-points, 2,601-point k-mesh for the density of states): 35 to 60 s each on 16 vCPUs (AMD EPYC).", "Of these, the runs added for the analysis of the shells (methods run: r²SCAN+rVV10) used 16 vCPU-minutes.", "Of these, the runs added for the analysis of the Fermi level (methods run: r²SCAN+rVV10) used 9.3 vCPU-minutes.", "A calculation may also rest on runs that weren't added for it."]}}